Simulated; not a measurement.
{"material": "amorphous ZrO₂", "defect": "interstitial Mg", "method": "These results are calculated by density functional theory, in the hybrid HSE06 unless a key names another functional. The film is modelled by 6 periodic cells, with no surface, which were chosen from 12 for a low energy and a wide gap. First the learned potential PET-MAD-S 1.6 quenched them from the melt at about 70 K/ps, with springs to keep hot anions from pairing. r²SCAN then aged each by keeping whichever of over 100 local disturbances lowered it, and r²SCAN+rVV10 relaxed it to zero stress. Plain r²SCAN then relaxed its atoms once more. Each site is a random hollow of a cell. The film only relaxes about the defect, and isn't melted or annealed with it, so an impurity that was there during growth may be bonded otherwise. The search can move the defect by a bond or more, and to another place at each charge. Our plane-wave PAW DFT code relaxed each charge at fixed volume and spin, first in r²SCAN (500 eV) from distorted starts and from the neighbouring charges' structures, and then in HSE06 (450 eV) from the best of those, at Γ. Spin–orbit coupling and zero-point motion are left out. Charged cells have Kumagai and Oba's correction, and vertical levels that of Gake et al., both in our own code, with the film's dielectric constants from perturbation theory in r²SCAN, at Γ in one to three of its cells.", "known_error": "In our tests, mostly on vacancies, H and main-group guests in oxides and nitrides, a site's thermodynamic level in HSE06 moved by 0.05 eV in VASP at the same structures (root mean square), by 0.2 in a cell four times as large, and by 0.2 with 60% more starts, which moved a mean of six sites by 0.1. Most hardly moved, and a few by 1 eV or more. Those starts moved HSE06's vertical levels by 0.4 eV, and formation energies in both HSE06 and r²SCAN by 0.2, apart from two sites in Si₃N₄. Where we compared them, HSE06's gaps of such cells lay from about 1.5 eV under measured ones (SiO₂ and AlN) to about 1 over (Nb₂O₅), so whether a level near an edge is in a real film's gap isn't settled.", "check_against_measurements": "In HSE06, eleven vertical levels in amorphous oxides were 0.9 eV from measured absorption, photoemission and detrapping energies (root mean square), which misses our bar of 0.6, though an absorption also has the attraction that these leave out. The error in a change was 1.2 eV, against 2.1 for predicting none. HSE06's thermodynamic levels in two silicate glasses failed against redox potentials in melts: under 80% of pairs were in order, and changes were worse than predicting none. A melt compensates each charge and these cells don't, and the errors follow the defect's charge, by about 1 eV for each unit.", "definitions": "A level is the Fermi level at which two relaxed charges are equal in energy, whatever barrier lies between them. A vertical level keeps the atoms of its first charge, and has no attraction between electron and hole. Each method's edges are its own highest filled and lowest empty levels of the same cell with nothing added. They can be tail states, and they and the film's own traps can lie on the miscoordinated atoms that a fast quench leaves. U is the level at which a charge gains an electron less that at which it loses one. It is given only at sites where every carrier is on or beside the defect, and the spin on the Mg changes in both steps with no bond between anions made or broken, so its mean needn't be the difference of the mean levels. A carrier counts as spread if under about half of it lies in a sphere of 15 atoms' volume. So small a cell can't hold a shallow, hydrogen-like state. A state with no unpaired electron is spin-restricted. Each method has its own state of each charge, which is the lowest that it found, except that one with a spread carrier has to be 0.7 eV lower to count, and one with a carrier trapped elsewhere 0.5 eV. Charges that weren't tried can be lower, as the film itself can trap further carriers. A bond is any contact within 0.45 Å of the covalent radii's sum that no third atom bridges at over 80°. Formation energies have the Fermi level at the method's own valence edge, and exchange atoms with hcp Mg. They leave out what the glass itself gained, where undoing the defect shows a gain. If the Mg held all the change, its formal valence would be the charge.", "charges_tried": ["+2", "+1", "0"], "sites": 6, "levels": [{"charges": "+2/+1", "above_valence_edge_in_hse06_ev": {"mean": 4.36, "standard_deviation": 0.2, "sites": 6}, "below_conduction_edge_in_hse06_ev": {"mean": 0.85, "standard_deviation": 0.15, "sites": 6}, "above_valence_edge_by_site_in_hse06_ev": [4.59, 4.31, 4.38, 4.06, 4.55, 4.26], "above_valence_edge_where_all_carriers_are_on_or_beside_the_defect_in_hse06_ev": {"mean": 4.06, "sites": 1}, "above_valence_edge_in_r2scan_ev": {"mean": 3.5, "standard_deviation": 0.16, "sites": 6}, "notes_on_hse06": ["At 5 of the 6 sites a carrier lies mainly on the film's atoms beyond the defect's first neighbours at charge +1, in a trap that the film has anyway or that the defect made."]}, {"charges": "+1/0", "above_valence_edge_in_hse06_ev": {"mean": 4.57, "standard_deviation": 0.17, "sites": 6}, "below_conduction_edge_in_hse06_ev": {"mean": 0.64, "standard_deviation": 0.19, "sites": 6}, "above_valence_edge_by_site_in_hse06_ev": [4.83, 4.52, 4.43, 4.54, 4.7, 4.39], "above_valence_edge_where_all_carriers_are_on_or_beside_the_defect_in_hse06_ev": {"mean": 4.54, "sites": 1}, "above_valence_edge_in_r2scan_ev": {"mean": 3.74, "standard_deviation": 0.12, "sites": 6}, "notes_on_hse06": ["At 5 of the 6 sites a carrier lies mainly on the film's atoms beyond the defect's first neighbours at charge +1 and 0, in a trap that the film has anyway or that the defect made."]}], "vertical_levels": [{"from_charge": "+1", "to_charge": "+2", "above_valence_edge_in_hse06_ev": {"mean": 2.84, "sites": 1}, "below_conduction_edge_in_hse06_ev": {"mean": 2.14, "sites": 1}, "above_valence_edge_by_site_in_hse06_ev": [null, null, null, 2.84, null, null], "notes_on_hse06": ["At 5 of the 6 sites there is no value, as a carrier lay away from the defect, the orbital nearest the gap wasn't the defect's, the changed state wasn't found on it, or a calculation failed. The mean leaves such sites out."]}, {"from_charge": "0", "to_charge": "+1", "above_valence_edge_in_hse06_ev": {"mean": 3.68, "sites": 1}, "below_conduction_edge_in_hse06_ev": {"mean": 1.3, "sites": 1}, "above_valence_edge_by_site_in_hse06_ev": [null, null, null, 3.68, null, null], "notes_on_hse06": ["At 5 of the 6 sites there is no value, as a carrier lay away from the defect, the orbital nearest the gap wasn't the defect's, the changed state wasn't found on it, or a calculation failed. The mean leaves such sites out."]}], "u_by_charge_in_hse06_ev": {"+1": {"mean": 0.48, "sites": 1}}, "states_in_hse06": [{"charge": "+2", "sites_where_it_is_the_lowest_of_the_charges_tried_somewhere_in_the_gap": 6, "sites_by_unpaired_electrons": {"0": 6}, "bonds_of_the_added_Mg": {"O": {"mean_number": 5.3, "mean_length_angstrom": 2.06}}, "formation_energy_in_r2scan_ev": {"mean": -6.55, "standard_deviation": 0.63, "sites": 6}}, {"charge": "+1", "sites_by_where_its_carriers_lie": {"some trapped elsewhere in the film": 5, "on or beside the defect": 1}, "sites_where_it_is_the_lowest_of_the_charges_tried_somewhere_in_the_gap": 6, "sites_by_unpaired_electrons": {"1": 6}, "sites_by_element_with_most_spin": {"Zr": 6}, "the_guests_spin_and_bonds_are_of": "the 1 of these sites with no carrier elsewhere", "spin_on_the_added_Mg_where_the_state_has_unpaired_electrons": {"mean": 0.22, "sites": 1}, "bonds_of_the_added_Mg": {"O": {"mean_number": 4.0, "mean_length_angstrom": 2.03}, "Zr": {"mean_number": 1.0, "mean_length_angstrom": 2.88}}, "formation_energy_in_r2scan_ev": {"mean": -3.05, "standard_deviation": 0.62, "sites": 6}}, {"charge": "0", "sites_by_where_its_carriers_lie": {"some trapped elsewhere in the film": 5, "on or beside the defect": 1}, "sites_where_it_is_the_lowest_of_the_charges_tried_somewhere_in_the_gap": 6, "sites_by_unpaired_electrons": {"0": 4, "2": 2}, "sites_by_element_with_most_spin": {"Zr": 2}, "the_guests_spin_and_bonds_are_of": "the 1 of these sites with no carrier elsewhere", "bonds_of_the_added_Mg": {"O": {"mean_number": 4.0, "mean_length_angstrom": 2.08}, "Zr": {"mean_number": 1.0, "mean_length_angstrom": 2.83}}, "formation_energy_in_r2scan_ev": {"mean": 0.69, "standard_deviation": 0.69, "sites": 6}}], "film": {"cells": 6, "atoms_in_a_cell": {"O": 72, "Zr": 36}, "atoms_of_all_its_cells_by_number_of_bonds_in_r2scan": {"O": {"2": 12, "3": 262, "4": 156, "5": 2}, "Zr": {"5": 6, "6": 79, "7": 109, "8": 21, "9": 1}}, "density_in_r2scan_rvv10_g_per_cm3": 5.51, "static_dielectric_constant_in_r2scan": 21.55, "electronic_dielectric_constant_in_r2scan": 4.72, "gap_in_hse06_ev": 5.21, "gap_in_r2scan_ev": 4.05, "cells_found_to_trap_one_hole_stably_with_nothing_added_in_hse06": "6 of 6", "level_of_that_hole_above_valence_edge_in_hse06_ev": {"mean": 0.97, "standard_deviation": 0.06, "sites": 6}, "cells_found_to_trap_one_electron_stably_with_nothing_added_in_hse06": "6 of 6", "level_of_that_electron_above_valence_edge_in_hse06_ev": {"mean": 4.61, "standard_deviation": 0.12, "sites": 6}}, "run_times": ["a batch of r²SCAN relaxations in our DFT code, 89 runs (108 to 109 atoms): 10 to 727 s each on 16 vCPUs (AMD EPYC).", "a batch of HSE06 relaxations in our DFT code, 33 runs (108 to 109 atoms): 42 to 521 s each on 16 vCPUs (AMD EPYC).", "a batch of HSE06 single points in our DFT code (109 atoms): 102 s on 16 vCPUs (AMD EPYC)."]}